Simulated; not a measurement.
{"formula": "Al2GeS", "space_group": "I-42d", "property": "dielectric response", "method": {"name": "r²SCAN perturbation theory, at 0 K", "program": "dft", "known_error": "In our tests against measurements, in r²SCAN, electronic permittivities of main-group and closed-shell compounds were typically 4% too high (65 crystals), and static ones under 20 were 4% off (85, mostly measured at room temperature)."}, "notes": ["In our tests on crystals that have gaps under 1.5 eV and no Pb or Bi, the electronic permittivity was up to 40% off.", "The indices and the reflectance, at normal incidence, hold well below the gap and above the vibrations, and the polarisability is by Clausius and Mossotti's relation. A single permittivity is a mean over directions, and the single index and the reflectance follow from the mean electronic permittivity. The principal indices are listed lowest first, and the birefringence is their spread.", "Tensors have x along a and y in the plane of a and b, and a Born tensor is that of the atom at its site's listed position, with a row for each direction of the field.", "The listed frequencies are harmonic, at Γ and transverse, with each degenerate set given once. Stability away from Γ wasn't calculated.", "The static permittivity is for a cell that keeps its shape, so it leaves out any part from a piezoelectric strain.", "The remaining notes are on the crystal's structure and ground state.", "The gap in r²SCAN is typically 20 to 30% too narrow, by our tests."], "caution": "Some of these results are doubtful; see the notes after them.", "structure": {"cell": {"a": 5.563, "c": 11.317}, "sites": [["Al", "8d", 0.2485, 0.25, 0.125], ["Ge", "4a", 0, 0, 0], ["S", "4b", 0, 0, 0.5]], "relaxed_in": "r²SCAN", "starting_structure": "a calculated one from the Alexandria database"}, "values": {"static_permittivity": 12.2, "electronic_permittivity": 8.9, "ionic_permittivity": 3.31, "refractive_index": 2.98, "principal_refractive_indices": [2.953, 2.953, 3.045], "birefringence": 0.092, "reflectance_below_the_gap": 0.248, "electronic_polarisability_Å3_per_formula_unit": 15.2, "static_permittivity_tensor": [[12.0, 0, 0], [0, 12.0, 0], [0, 0, 12.7]], "electronic_permittivity_tensor": [[8.72, 0, 0], [0, 8.72, 0], [0, 0, 9.27]], "born_charges_e": [{"site": "Al", "mean": 2.22, "tensor": [[2.24, 0, 0], [0, 2.18, -0.05], [0, 0.1, 2.22]]}, {"site": "Ge", "mean": -1.57, "tensor": [[-1.56, 0.03, 0], [-0.03, -1.56, 0], [0, 0, -1.59]]}, {"site": "S", "mean": -2.86, "tensor": [[-2.86, -0.14, 0], [0.14, -2.86, 0], [0, 0, -2.86]]}], "infrared_active_frequencies_cm-1": [104, 142, 156, 240, 290, 302, 340, 386, 400], "permittivity_that_each_adds": [0.02, 0.05, 0.0, 0.18, 0.79, 0.28, 1.08, 0.56, 0.35], "other_optical_frequencies_cm-1": [146, 257, 318, 323, 324, 394], "highest_polar_longitudinal_frequency_cm-1": 428}, "ground_state": {"method": "r²SCAN", "program": "dft", "energy_above_hull_meV_per_atom": 41, "magnetic_order": "none"}, "notes_on_the_results": {"notes": ["The k-mesh may be coarse for the vibrations. It wasn't refined further, since a small error in their forces would change the static permittivity by under 4%.", "Of the 3.31 that the ions add to the mean permittivity, 1.08 comes from the vibration at 340 cm⁻¹ (kinetic energy 61% Al, 21% S and 18% Ge), 0.79 from that at 290 cm⁻¹ (52% S and 47% Al) and 0.56 from that at 386 cm⁻¹ (74% Al and 24% Ge). The lowest vibration that adds 0.1 or more is at 240 cm⁻¹ (67% S and 30% Ge), and adds 0.18. The polar vibrations' mean frequency, weighted by what each adds and taken over inverse squares, is 324 cm⁻¹. That leaves out those under 240 cm⁻¹, which together add only 0.07.", "The lowest optical vibration's kinetic energy is 63% Ge and 32% Al, and the highest one's 77% Al and 22% Ge."]}, "run_times": {"this_property": ["r²SCAN DFPT Γ-point phonons, permittivity and Born charges with their ground state (8 atoms, 5×5×5 k-mesh, further k-points of its own for the field's response): 36 s on 4 vCPUs (AMD EPYC 9R45)."]}}